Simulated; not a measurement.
{"formula": "La4Ni3O10", "space_group": "Cmce", "property": "sound speeds, the Debye temperature, and rough estimates of the thermal conductivity", "method": {"name": "Christoffel's equation for sound, starting from the crystal as relaxed in r²SCAN+D4", "program": "dft", "in_general": "The elastic constants, from strained cells in the ground state's own method, give the speeds and the Debye temperature. Cahill's model gives the conductivity of a glass, and Slack's formula a rough one for the crystal, with no scattering calculated and the anharmonicity guessed from Poisson's ratio. In our test on 51 measured crystals, with r²SCAN's elastic constants, Slack's was typically off by a factor of 2.6, either way. The ground state's own program gives the stresses. Our own scripts fit the elastic constants to them, and apply the published formulas.", "caveats": ["The ground state's runs didn't search the filling of the open d or f shell, so a state of lower energy, perhaps with a gap, may have been missed."]}, "caution": "Some of these results are doubtful; see the notes after them.", "structure": {"cell": {"a": 5.394, "b": 27.8, "c": 5.485}, "sites": [["La", "8f", 0, 0.0677, 0.4985], ["La", "8f", 0, 0.1987, 0.4899], ["Ni", "4a", 0, 0, 0], ["Ni", "8f", 0, 0.1387, 0.9981], ["O", "8e", 0.25, 0.0098, 0.25], ["O", "8e", 0.25, 0.1322, 0.25], ["O", "8e", 0.25, 0.3537, 0.25], ["O", "8f", 0, 0.0675, 0.9377], ["O", "8f", 0, 0.2162, 0.0403]], "relaxed_in": "r²SCAN+D4", "starting_structure": "a measured one from the Crystallography Open Database"}, "values": {"longitudinal_sound_speed_of_a_polycrystal_in_km/s": null, "shear_sound_speed_of_a_polycrystal_in_km/s": null, "Debye_mean_of_the_sound_speeds_in_km/s": null, "highest_sound_speed_in_any_direction_in_km/s": null, "lowest_sound_speed_in_any_direction_in_km/s": null, "acoustic_impedance_of_a_polycrystal_in_MRayl": null, "Debye_temperature_from_the_elastic_constants_in_K": null, "least_lattice_thermal_conductivity_at_300_K_by_Cahill's_model_in_W/(m_K)": null, "lattice_thermal_conductivity_at_300_K_by_Slack's_formula_in_W/(m_K)": null}, "notes_on_the_results": {"notes": ["Sound, from the elastic constants by the DFT code's r²SCAN+D4: not settled. A strained cell lies 1.4 meV per atom lower than it would if its stress were linear in the strain, so the stresses give no reliable elastic constants. That can happen where a strain lets an open shell's orbitals or spins settle into another state, or where the crystal is near an instability."]}, "run_times": {"this_calculation": ["r²SCAN+D4 relaxation in a fixed cell for the elastic constants, 7 runs (34 atoms, 9×9×9 k-mesh, spin-polarised): from 14 min (7 steps) to 1.7 h (11 steps) on 16 vCPUs, summing to 7.4 h.", "r²SCAN+D4 single point for the elastic constants (34 atoms, 9×9×9 k-mesh, spin-polarised): 3.2 min on 16 vCPUs (AMD EPYC).", "dftd4, D4 dispersion coefficients under strain (34 atoms): 3 s on 4 vCPUs (Intel Xeon).", "Together these used 120 vCPU-hours."]}}